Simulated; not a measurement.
{"formula": "MnWO4", "space_group": "Cmcm", "property": "magnetocrystalline anisotropy and orbital moments", "method": {"name": "r²SCAN with spin–orbit coupling, in the projected form, by second variation, without the spins' canting", "program": "dft", "known_error": "On insulators with first-row d³ or high-spin d⁵ ions in our tests, it missed the measured anisotropy by up to 0.35 meV per magnetic atom. On eight of those in the DFT code, second variation missed by up to 0.13 meV, which was half of that crystal's measured value, and gave the wrong sign for one with a tiny anisotropy. r²SCAN has no unique form for spins that can tilt. On 60 random magnets with small cells, in the DFT code but with older PAW data and coarser k-meshes, the spin–orbit part in its multicollinear form, which we trust less, differed from the projected form's by a median of 21%, and had the other sign for 6."}, "notes": ["Spin–orbit coupling is added to the collinear state by second variation. In r²SCAN the spin moments within atomic spheres are Mn ±4.16 μB. This calculation leaves out the U, so its moments and gap differ from the ground state's. Without spin–orbit coupling, and on a rough k-mesh, the gap is about 3.0 eV.", "With so heavy an element, second variation can be a third off a self-consistent result.", "The anisotropy is for 0 K, and includes the dipolar energy.", "The remaining notes are on the crystal's structure and ground state.", "In our tests on oxides of divalent Mn or Ni, the gap in r²SCAN with a U was mostly too narrow, by up to 1.8 eV.", "r²SCAN+U can choose the wrong magnetic order, or give one to a crystal that really has none."], "caution": "Some of these results are doubtful; see the notes after them.", "structure": {"cell": {"a": 5.882, "b": 8.806, "c": 6.645}, "sites": [["Mn", "4a", 0, 0, 0], ["W", "4c", 0, 0.3553, 0.25], ["O", "8f", 0, 0.2382, 0.036], ["O", "8g", 0.2471, 0.9726, 0.25]], "relaxed_in": "r²SCAN+U (U = 1.7 eV on Mn and 3 eV on W)", "starting_structure": "a calculated one from the Open Quantum Materials Database"}, "values": {"anisotropy_constant_MJ_per_m3": 0.051, "anisotropy_energy_meV_per_magnetic_atom": 0.027, "easy_axis": "c", "hard_axis": "b", "direction_is_clear_of_the_known_error": false}, "ground_state": {"method": "r²SCAN+U", "program": "dft", "energy_above_hull_meV_per_atom": 74, "magnetic_order": "antiferromagnetic"}, "notes_on_the_results": {"notes": ["In the calculated order, spins are opposed in all of the Mn–Mn pairs at 3.32 Å. The real crystal's pattern can be another.", "The easiest direction comes out as c. Spins along a cost 0.0272 meV per magnetic atom more, and along b, the hardest, 0.0422. The barrier between the first two is K = 0.051 MJ/m³. K is less than semilocal functionals usually miss by in an insulator, so which direction is easier isn't settled.", "In meV per magnetic atom, the energy along a less that along c is made of +0.105 from spin–orbit coupling in second variation and −0.077 from the dipolar fields between the atoms (without a sample's shape). Half the change in each element's spin–orbit energy is Mn +0.069, W +0.044, O −0.007. That splits what two elements cause together equally between them, and would add up to the first part if second order were exact.", "Orbital moments projected on orthogonalised (Löwdin) atomic orbitals are all under 0.002 μB.", "The dipolar part is summed over the spin density of the run without spin–orbit coupling. It leaves out each atom's field on itself, taking an atom to be all the points that lie nearest to it. With touching spheres as the atoms, it would be −0.083 meV per magnetic atom, in place of −0.077.", "In its projected form, r²SCAN sees the spin density only along the direction that is being tested, so a tilt of the spins away from that direction has no exchange field. Symmetry lets the spins cant when they lie along some of these directions. The projected form leaves out the energy of that canting, which can exceed the whole anisotropy, and reverse its sign. Second variation in the multicollinear form, which includes canting but can also give an ion a false anisotropy, above all one of spin ½, would make the whole energy along a less that along c +0.082 meV per magnetic atom, in place of +0.027.", "The finest k-mesh has 288 points, with a smearing of 0.05 eV. The directions are compared by their free energies at that smearing. The PAW data and the cutoff, of 594 eV, are the defaults of the DFT code.", "The remaining notes are on the crystal's structure and ground state.", "The crystal lies 74 meV per atom above another structure of this formula, a measured one (COD 9013908) in space group P2/c."]}, "run_times": {"this_property": ["r²SCAN single point (24 atoms, 36 k-points, spin-polarised): 96 s on 4 vCPUs (Intel Xeon).", "NumPy and SciPy, dipolar sum over the spin density: 51 s on 4 vCPUs (Intel Xeon).", "r²SCAN single point with force-theorem magnetic anisotropy, continued from the converged state, 2 runs (24 atoms, 36 k-points, 288-point k-mesh for the non-self-consistent bands, spin-polarised): 14 to 18 min each on 4 vCPUs (Intel Xeon).", "Together these used 2.3 vCPU-hours."]}}